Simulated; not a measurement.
{"material": "amorphous Al₃O₃N", "defect": "electrons trapped by the film itself, singly and as a closed-shell pair", "method": "These results are calculated by density functional theory, in the hybrid HSE06 unless a key names another functional. The film is modelled by 6 periodic cells, with no surface, which were chosen from 12 for a low energy and a wide gap. First the learned potential PET-MAD-S 1.6 quenched them from the melt at about 60 K/ps, with springs to keep hot anions from pairing. r²SCAN then aged each by keeping whichever of over 100 local disturbances lowered it, and r²SCAN+rVV10 relaxed it to zero stress. Plain r²SCAN then relaxed its atoms once more. Each site is one cell, with the deepest trap that was found in it at each charge. A pair can lie elsewhere than a single carrier, or switch several bonds, so U needn't be one trap's. Our plane-wave PAW DFT code relaxed each charge at fixed volume and spin, first in r²SCAN (500 eV) from distorted starts and from the neighbouring charges' structures, and then in HSE06 (450 eV) from the best of those, at the k-point (¼, ¼, ¼), with Γ too for the band edges. Spin–orbit coupling and zero-point motion are left out. Charged cells have Kumagai and Oba's correction, and vertical levels that of Gake et al., both in our own code, with the film's dielectric constants from perturbation theory in r²SCAN, at Γ in one to three of its cells.", "known_error": "In our tests, mostly on vacancies, H and main-group guests in oxides and nitrides, a site's thermodynamic level in HSE06 moved by 0.05 eV in VASP at the same structures (root mean square), by 0.2 in a cell four times as large, and by 0.2 with 60% more starts, which moved a mean of six sites by 0.1. Most hardly moved, and a few by 1 eV or more. Those starts moved HSE06's vertical levels by 0.4 eV, and formation energies in both HSE06 and r²SCAN by 0.2, apart from two sites in Si₃N₄. Where we compared them, HSE06's gaps of such cells lay from about 1.5 eV under measured ones (SiO₂ and AlN) to about 1 over (Nb₂O₅), so whether a level near an edge is in a real film's gap isn't settled.", "check_against_measurements": "We found no measured level of an identified defect in an amorphous nitride. In HSE06, eleven vertical levels in amorphous oxides were 0.9 eV from measured absorption, photoemission and detrapping energies (root mean square), which misses our bar of 0.6, though an absorption also has the attraction that these leave out. The error in a change was 1.2 eV, against 2.1 for predicting none. HSE06's thermodynamic levels in two silicate glasses failed against redox potentials in melts: under 80% of pairs were in order, and changes were worse than predicting none. A melt compensates each charge and these cells don't, and the errors follow the defect's charge, by about 1 eV for each unit.", "definitions": "A level is the Fermi level at which two relaxed charges are equal in energy, whatever barrier lies between them. A vertical level keeps the atoms of its first charge, and has no attraction between electron and hole. Each method's edges are its own highest filled and lowest empty levels of the same cell with nothing added. They can be tail states, and they and the film's own traps can lie on the miscoordinated atoms that a fast quench leaves. U is the level at which a charge gains an electron less that at which it loses one. A carrier counts as spread if under about half of it lies in a sphere of 15 atoms' volume. So small a cell can't hold a shallow, hydrogen-like state. A state with no unpaired electron is spin-restricted. Each method has its own state of each charge, which is the lowest that it found, except that one with a spread carrier has to be 0.7 eV lower to count. Charges that weren't tried can be lower, as the film itself can trap further carriers. A bond is any contact within 0.45 Å of the covalent radii's sum that no third atom bridges at over 80°. An atom's spin or share is that in its Voronoi cell.", "charges_tried": ["0", "−1", "−2"], "site": "5 of 6", "the_host_cells_atoms_by_number_of_bonds_in_r2scan": {"Al": {"4": 36, "5": 11, "6": 1}, "N": {"3": 1, "4": 15}, "O": {"2": 4, "3": 42, "4": 2}}, "structure_before_relaxing_made_from_the_r2scan_host": {"lattice_angstrom": [[10.747, 0.063, -0.013], [0.063, 10.607, -0.083], [-0.013, -0.084, 10.771]], "positions_angstrom": {"Al1": [4.97, 9.15, 8.51], "Al2": [7.06, 2.81, 0.68], "Al3": [4.66, 8.44, 1.82], "Al4": [0.0, 4.82, 3.97], "Al5": [1.04, 0.52, 3.96], "Al6": [10.38, 3.43, 6.96], "Al7": [1.44, 8.41, 1.84], "Al8": [4.09, 1.99, 5.47], "Al9": [0.85, 1.63, 9.69], "Al10": [5.42, 4.84, 6.06], "Al11": [10.29, 10.41, 0.1], "Al12": [6.52, 3.32, 3.67], "Al13": [8.09, 8.86, 5.52], "Al14": [4.03, 7.39, 6.82], "Al15": [5.73, 10.06, 4.16], "Al16": [8.5, 2.11, 8.92], "Al17": [7.48, 10.3, 1.66], "Al18": [2.21, 3.86, 5.64], "Al19": [1.38, 2.98, 1.75], "Al20": [2.85, 3.93, 10.62], "Al21": [6.45, 6.98, 9.17], "Al22": [5.55, 5.58, 1.44], "Al23": [3.93, 1.57, 8.52], "Al24": [3.11, 9.58, 5.5], "Al25": [1.36, 7.62, 8.22], "Al26": [2.93, 4.55, 7.99], "Al27": [8.13, 5.8, 4.82], "Al28": [8.09, 5.38, 10.43], "Al29": [6.74, 0.98, 6.61], "Al30": [8.04, 4.92, 7.69], "Al31": [2.77, 5.56, 2.85], "Al32": [5.24, 0.34, 0.28], "Al33": [8.39, 7.1, 2.32], "Al34": [9.85, 7.68, 10.35], "Al35": [8.19, 9.63, 8.49], "Al36": [1.31, 1.1, 6.67], "Al37": [2.24, 10.04, 9.14], "Al38": [3.59, 6.93, 9.96], "Al39": [9.07, 2.25, 4.69], "Al40": [5.78, 6.73, 4.04], "Al41": [5.72, 4.04, 9.25], "Al42": [9.47, 7.08, 7.56], "Al43": [1.74, 6.68, 5.58], "Al44": [10.71, 9.27, 6.23], "Al45": [2.51, 0.35, 1.35], "Al46": [9.08, 4.17, 2.27], "Al47": [4.35, 2.81, 2.24], "Al48": [9.7, 10.02, 3.06], "N49": [9.24, 5.75, 3.33], "N50": [5.91, 3.66, 1.81], "N51": [2.95, 3.99, 1.75], "N52": [4.0, 3.32, 9.25], "N53": [6.61, 4.83, 4.68], "N54": [4.24, -0.02, 9.52], "N55": [9.12, 3.63, 8.21], "N56": [8.16, 6.39, 8.83], "N57": [1.42, 10.25, 5.49], "N58": [4.75, 7.25, 8.58], "N59": [3.85, 3.96, 6.37], "N60": [9.0, 8.8, 7.11], "N61": [6.22, 5.45, 10.39], "N62": [1.72, 5.2, 4.48], "N63": [1.32, 0.25, -0.03], "N64": [2.1, 1.23, 8.31], "O65": [7.52, 2.08, 5.53], "O66": [9.13, 9.28, 9.92], "O67": [1.01, 9.34, 7.9], "O68": [10.09, 1.07, 3.94], "O69": [2.93, 7.86, 5.21], "O70": [4.04, 9.2, 6.99], "O71": [0.74, 9.66, 2.88], "O72": [10.42, 1.7, 6.7], "O73": [3.06, 9.29, 1.68], "O74": [5.86, 9.45, 1.0], "O75": [5.13, 6.57, 5.79], "O76": [7.7, 0.71, 8.09], "O77": [1.78, 1.45, 2.58], "O78": [8.43, 8.83, 2.4], "O79": [6.71, 9.99, 5.69], "O80": [4.35, 7.02, 0.79], "O81": [6.93, 2.8, 9.66], "O82": [8.91, 5.81, 6.4], "O83": [6.84, 1.05, 0.6], "O84": [5.02, 1.48, 6.99], "O85": [0.05, 3.76, 2.51], "O86": [1.3, 4.02, 7.21], "O87": [2.51, 6.42, 7.27], "O88": [9.2, 0.27, 1.57], "O89": [2.66, 5.43, 9.67], "O90": [10.09, 3.72, 5.17], "O91": [0.35, 7.38, 6.38], "O92": [10.68, 6.99, 8.93], "O93": [6.71, 6.59, 2.32], "O94": [8.23, 2.95, 3.2], "O95": [8.49, 3.98, 0.65], "O96": [4.47, 5.87, 3.07], "O97": [2.22, 2.11, 5.33], "O98": [6.73, 0.32, 3.23], "O99": [5.18, 8.48, 3.53], "O100": [2.46, 8.22, 9.53], "O101": [0.21, 8.56, 0.61], "O102": [9.58, 9.32, 4.72], "O103": [4.84, 2.6, 3.97], "O104": [6.29, 4.57, 7.62], "O105": [1.75, 6.79, 2.25], "O106": [9.85, 1.3, 9.79], "O107": [1.32, 3.09, -0.06], "O108": [6.67, 8.85, 8.88], "O109": [7.43, 7.43, 4.73], "O110": [4.07, 1.28, 1.29], "O111": [8.97, 6.67, 0.65], "O112": [4.11, 0.18, 4.8]}}, "gap_in_hse06_ev": 4.52, "gap_in_r2scan_ev": 3.7, "levels": [{"charges": "0/−1", "above_valence_edge_in_hse06_ev": 4.8, "below_conduction_edge_in_hse06_ev": -0.28, "above_valence_edge_in_r2scan_ev": 4.11, "notes_on_hse06": ["Here it lies above the conduction edge, so charge −1 is at best metastable."]}, {"charges": "−1/−2", "above_valence_edge_in_hse06_ev": 4.55, "below_conduction_edge_in_hse06_ev": -0.03, "above_valence_edge_in_r2scan_ev": 4.09, "notes_on_hse06": ["Here it lies above the conduction edge, so charge −2 is at best metastable."]}, {"charges": "0/−2", "above_valence_edge_in_hse06_ev": 4.67, "below_conduction_edge_in_hse06_ev": -0.15, "above_valence_edge_in_r2scan_ev": 4.1, "notes_on_hse06": ["Here it lies above the conduction edge, so charge −2 is at best metastable."]}], "vertical_levels": [{"from_charge": "−1", "to_charge": "0", "above_valence_edge_in_hse06_ev": 2.9, "below_conduction_edge_in_hse06_ev": 1.62}, {"from_charge": "−2", "to_charge": "−1", "above_valence_edge_in_hse06_ev": 2.59, "below_conduction_edge_in_hse06_ev": 1.93}], "u_by_charge_in_hse06_ev": {"−1": -0.25}, "states_in_hse06": [{"charge": "0", "unpaired_electrons": 0, "lowest_of_the_charges_tried_at_fermi_levels": "throughout the gap", "unpaired_electrons_tried_in_either_method": [0], "starts": {"HSE06": 1, "r²SCAN": 2}, "largest_force_ev_per_angstrom": 0.045}, {"charge": "−1", "unpaired_electrons": 1, "carriers": "bound", "correction_included_in_hse06_ev": 0.2, "atoms_with_most_spin": [{"atom": "Al43", "spin": 0.28, "bonds": "O at 1.76, O at 1.80, N at 1.92, O at 2.04 Å"}, {"atom": "Al4", "spin": 0.25, "bonds": "N at 1.87, O at 1.88, N at 1.89, O at 1.89 Å"}, {"atom": "N62", "spin": 0.12, "bonds": "Al at 1.79, Al at 1.87, Al at 1.88, Al at 1.92 Å"}], "other_minima": [{"uncorrected_energy_over_this_in_hse06_ev": 0.07, "unpaired_electrons": 1}, {"uncorrected_energy_over_this_in_hse06_ev": 0.26, "unpaired_electrons": 1}], "unpaired_electrons_tried_in_either_method": [1], "starts": {"HSE06": 6, "r²SCAN": 14}, "largest_force_ev_per_angstrom": 0.009, "relaxed_positions_of_atoms_that_moved_over_0.15_angstrom": {"Al4": [0.04, 5.01, 4.0], "Al43": [1.55, 6.65, 5.45], "N62": [1.87, 5.07, 4.4], "O91": [0.36, 7.45, 6.54]}}, {"charge": "−2", "unpaired_electrons": 0, "carriers": "bound", "correction_included_in_hse06_ev": 0.78, "trapped_pairs": [{"what": "a pair of electrons", "mainly_on": [{"atom": "Al20", "share": 0.37, "bonds": "O at 1.82, O at 1.90, N at 1.92 Å"}, {"atom": "Al22", "share": 0.1, "bonds": "O at 1.88, O at 1.98, N at 1.98, O at 2.01, N at 2.03 Å"}]}], "unpaired_electrons_tried_in_either_method": [0], "starts": {"HSE06": 1, "r²SCAN": 26}, "largest_force_ev_per_angstrom": 0.04, "relaxed_positions_of_atoms_that_moved_over_0.15_angstrom": {"Al5": [1.0, 0.38, 3.96], "Al9": [0.99, 1.72, 9.82], "Al18": [2.52, 3.84, 4.92], "Al19": [1.51, 2.95, 2.01], "Al20": [3.17, 4.04, 10.6], "Al22": [5.38, 5.5, 1.34], "Al26": [2.89, 4.42, 7.83], "Al39": [9.19, 2.21, 4.82], "Al47": [4.38, 2.85, 2.39], "N51": [2.83, 3.68, 3.01], "N52": [4.04, 3.3, 9.05], "N59": [3.86, 3.95, 6.17], "N62": [1.6, 5.4, 4.5], "O71": [0.68, 9.48, 2.95], "O72": [10.38, 1.77, 6.53], "O77": [1.68, 1.26, 2.57], "O80": [4.42, 7.13, 0.65], "O89": [2.69, 5.4, 9.49], "O96": [4.41, 6.0, 2.99], "O98": [6.86, 0.22, 3.29], "O103": [5.09, 2.41, 4.05], "O105": [1.75, 6.71, 2.05], "O106": [9.95, 1.42, 9.83], "O107": [1.65, 3.05, 0.2]}}]}